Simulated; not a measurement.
{"formula": "Mo2C", "space_group": "Pbcn", "property": "relaxed structure and ground state", "method": {"name": "MS2", "program": "VASP 6.6.1", "in_general": "The crystal is relaxed with density functional theory in VASP, a plane-wave PAW code, using MS2, a meta-GGA functional, with spin. DFT starts from a learned potential's guess (PET-MAD or PET-OMat) where that lies near the starting structure, and from the starting structure too where the guess goes far. A few collinear magnetic orders are tried wherever a moment survives, and the relaxation keeps the starting symmetry unless such an order lowers it. All this is at 0 K, for perfectly ordered crystals, without zero-point energy, spin–orbit coupling, a Hubbard U or long-range dispersion forces. VASP gives the energies, forces and stresses, and our own optimiser moves the atoms and the cell, with the stress corrected for the finite cutoff. In our tests, runs on one structure settled in states up to 0.17 eV per atom apart, and volumes were up to 8% too small."}, "structure": {"cell": {"a": 4.723, "b": 6.024, "c": 5.188}, "sites": [["Mo", "8d", 0.2454, 0.1225, 0.0795], ["C", "4c", 0, 0.3774, 0.25]], "relaxed_in": "MS2", "starting_structure": "a calculated one from the Materials Project", "before_relaxation": {"space_group": "Pbcn", "cell": {"a": 4.729, "b": 6.053, "c": 5.21}, "sites": [["Mo", "8d", 0.2455, 0.122, 0.0795], ["C", "4c", 0, 0.3775, 0.25]]}}, "values": {"volume_Å3_per_atom": 12.3, "density_g_per_cm3": 9.18, "formation_energy_eV_per_atom": -0.073, "band_gap_eV": 0.0, "magnetic_order": "none"}, "notes_on_the_results": {"notes": ["Relaxed Mo₂C: space group Pbcn, 12 atoms in the primitive cell, 12.30 Å³ per atom, 9.18 g/cm³", "Neighbours: Mo has 3 C (1 at 2.09, 1 at 2.10 and 1 at 2.12 Å) and 12 Mo at 2.87 to 3.02 Å. C has 6 Mo (2 at 2.09, 2 at 2.10 and 2 at 2.12 Å) [CMo₆ octahedron].", "Formation energy: −0.073 eV per atom, from bcc Mo (space group Im-3m) and graphite (space group P6_3/mmc).", "Magnetism: no moments. No lower state came from starting with parallel spins.", "Band gap (MS2): none, so it is a metal. The density of states at the Fermi level, averaged over about 0.1 eV, is 0.52 per eV per atom."]}, "run_times": {"this_calculation": ["VASP, MS2 single point, 3 runs (12 atoms, light settings): from 2.6 min (160 k-points) to 7.8 min (160 k-points, spin-polarised) on 4 vCPUs, summing to 14 min.", "VASP, MS2 single point (12 atoms, 300 k-points): 2.3 min on 16 vCPUs (Intel Xeon).", "The learned potential PET-OMat, finite-difference Hessian to precondition DFT's relaxation (12 atoms): 11 s on 4 vCPUs (Intel Xeon).", "VASP, MS2 relaxation (12 atoms, 150 k-points, 5 steps): 4.7 min on 16 vCPUs (Intel Xeon).", "VASP, MS2 single point with band energies (12 atoms, 300 k-points, bands at 148 k-points): 16 min on 16 vCPUs (AMD EPYC).", "Together these used 7.0 vCPU-hours."]}}